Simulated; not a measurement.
{"formula": "ReB2", "space_group": "P6_3/mmc", "property": "relaxed structure and ground state", "method": {"name": "PBEsol", "program": "dft", "in_general": "The crystal is relaxed with density functional theory in a plane-wave PAW code, using PBEsol, a GGA functional, with spin. DFT starts from a learned potential's guess (PET-MAD or PET-OMat) where that lies near the starting structure, and from the starting structure too where the guess goes far. A few collinear magnetic orders are tried wherever a moment survives, and the relaxation keeps the starting symmetry unless such an order lowers it. All this is at 0 K, for perfectly ordered crystals, without zero-point energy, spin–orbit coupling, a Hubbard U or long-range dispersion forces."}, "values": {"volume_Å3_per_atom": 8.99, "density_g_per_cm3": 12.8, "formation_energy_eV_per_atom": -0.465, "band_gap_eV": 0.0, "magnetic_order": "none"}, "structure": {"cell": {"a": 2.89, "c": 7.453}, "sites": [["Re", "2c", "1/3", "2/3", 0.25], ["B", "4f", "1/3", "2/3", 0.5482]], "relaxed_in": "PBEsol", "starting_structure": "a measured one from the Crystallography Open Database", "before_relaxation": {"space_group": "P6_3/mmc", "cell": {"a": 2.9, "c": 7.478}, "sites": [["Re", "2c", "1/3", "2/3", 0.25], ["B", "4f", "1/3", "2/3", 0.548]]}}, "measured": ["Measured at an unlisted temperature: a = 2.900 Å and c = 7.478 Å (Acta Crystallographica, 1962; COD 2310090). The relaxed volume is 1.0% smaller. In the measured cell, the relaxed fractional coordinates put every atom within 0.01 Å of its measured place."], "notes_on_the_results": {"notes": ["Relaxed ReB₂: space group P6_3/mmc, 6 atoms in the primitive cell, 8.99 Å³ per atom, 12.80 g/cm³", "Neighbours: Re has 8 B (2 at 2.22 and 6 at 2.25 Å) and 6 Re at 2.89 Å. B has 3 B at 1.82 Å and 4 Re (1 at 2.22 and 3 at 2.25 Å).", "Formation energy: −0.465 eV per atom, from hcp Re (space group P6_3/mmc) and α-rhombohedral B (space group R-3m).", "Magnetism: no moments. No lower state came from starting with parallel spins.", "Band gap (PBEsol): none, so it is a metal. The density of states at the Fermi level, averaged over about 0.1 eV, is 0.21 per eV per atom."]}, "run_times": {"this_calculation": ["PBEsol single point, 5 runs (6 atoms): from 2 s (720 k-points, light settings) to 6 s (720 k-points, spin-polarised, light settings) on 4 vCPUs, summing to 20 s.", "PBEsol relaxation, 2 runs (6 atoms, 5 steps): 9 s (2,023 k-points) and 11 s (845 k-points) on 4 vCPUs (AMD EPYC).", "PBEsol single point with band energies (6 atoms, 1,176 k-points, bands at 304 k-points): 3 s on 4 vCPUs (AMD EPYC).", "Together these used 2.9 vCPU-minutes."]}}